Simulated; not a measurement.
{"formula": "CsLiCuBr4", "space_group": "P-1", "property": "effective masses", "method": {"name": "r²SCAN+rVV10 without spin–orbit coupling or phonons, as the bare bands' conductivity masses, averaged over each edge's carriers at 300 K", "program": "The DFT code and BoltzTraP2 26.3.1"}, "notes": ["A carrier's mass is the harmonic mean over directions.", "The distance to the next band is the least at one k-point, among the states within 0.1 eV of the edge.", "The moments are held in their order, which a real crystal may have lost at 300 K. Another order, even of nearly the same energy, can halve or double a heavy mass.", "Coordinates of k are in the reciprocal axes of the conventional cell.", "The remaining notes are on the crystal's structure and ground state.", "Without a U, the gap in r²SCAN+rVV10 of a compound with moments on an open d shell can be several times too narrow.", "r²SCAN+rVV10 can choose the wrong magnetic order, or give one to a crystal that really has none."], "caution": "Some of these results are doubtful; see the notes after them.", "values": {"electron_mass_mₑ": 8.3, "electron_masses_by_direction_mₑ": {"at 5° from the normal to the ac plane": 4.3, "at 9° from [101]": 14, "at 17° from a": 18}, "electron_density_of_states_mass_mₑ": 6.1, "effective_density_of_conduction_states_at_300_K_per_cm3": 3.8e+20, "conduction_bottom_at": "zone-boundary point k = (0, 0.5, 0)", "distance_to_the_next_conduction_band_of_its_spin_eV": 4.02, "hole_mass_mₑ": 4.8, "hole_masses_by_direction_mₑ": {"at 20° from [1−10]": 2.9, "at 14° from [110]": 4.3, "at 15° from the normal to the ab plane": 21}, "hole_density_of_states_mass_mₑ": 5.3, "effective_density_of_valence_states_at_300_K_per_cm3": 3.1e+20, "valence_top_at": "Γ", "distance_to_the_next_valence_band_of_its_spin_eV": 0.02}, "structure": {"cell": {"a": 6.551, "b": 7.551, "c": 9.205, "alpha": 104.97, "beta": 106.04, "gamma": 94.6}, "sites": [["Cs", "2i", 0.2144, 0.1816, 0.3751], ["Li", "2i", 0.173, 0.3663, 0.855], ["Cu", "2i", 0.3542, 0.6899, 0.2004], ["Br", "2i", 0.0727, 0.76, 0.0102], ["Br", "2i", 0.1648, 0.6706, 0.3879], ["Br", "2i", 0.3575, 0.0777, 0.772], ["Br", "2i", 0.4542, 0.56, 0.7886]], "relaxed_in": "r²SCAN+rVV10", "starting_structure": "a calculated one from the Alexandria database"}, "ground_state": {"method": "r²SCAN+rVV10", "program": "dft", "energy_above_hull_meV_per_atom": 46, "magnetic_order": "antiferromagnetic"}, "notes_on_the_results": {"notes": ["The gap of these bands, 0.73 eV, is well under HSE06's, 2.03, but HSE06 can overstate the gaps of such compounds, so either may be the nearer.", "The remaining notes are on the crystal's structure and ground state.", "The crystal's relaxation began in space group P2_1/m with 14 atoms in the primitive cell, and didn't keep that symmetry."], "on_the_method": {"known_error": "We have no test on magnets or on bands as narrow as its electrons' and holes', whose masses depend strongly on the functional, and whose real carriers often hop as small polarons."}}, "run_times": {"this_property": ["r²SCAN+rVV10 single point with band energies, 5 runs (14 atoms, 112 k-points, spin-polarised): from 40 s (bands at 74 k-points) to 3.3 min (bands at 320 k-points) on 16 vCPUs, summing to 10 min.", "BoltzTraP2, band interpolation and Boltzmann transport (14 atoms, 14 bands, 479 irreducible k-points): 7 s on 4 vCPUs (Intel Xeon).", "Together these used 2.7 vCPU-hours."]}}